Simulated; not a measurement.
{"reaction": "[Sb(HO₂)(OH)₅]⁻ + H₂O₂ ⇌ [Sb(HO₂)₂(OH)₄]⁻ + H₂O", "what": "Exchange of hydroxide, oxide or water for H₂O₂, to give Sb(V) with 2 × peroxide, at a net charge of −1", "ligand": {"name": "peroxide", "as_a_neutral_molecule": "H₂O₂", "SMILES_without_its_movable_protons,_and_with_its_donors_numbered": "[O-:1][O-:2]"}, "about": "An equilibrium in water at 25 °C and infinite dilution, of the sort that decides what wet etches, cleans and polishes dissolve and keep in solution. A complex here has one central atom, and is given in its lowest form found, with whatever number of bound waters that has. Ions and ligands are crossed to fill series, so many of these species would really precipitate, polymerise or react further, or form too slowly to be seen, and none of that is considered.", "series": ["Exchange of hydroxide, oxide or water for H₂O₂, to give M(V) with 2 × peroxide, at a net charge of −1", "Exchange of hydroxide, oxide or water for L, with a charge of 0, to give Sb(V) with 2 × L, at a net charge of −1", "Exchange of hydroxide, oxide or water for H₂O₂, to give Sb(V) with n × peroxide, at a net charge of −1", "Exchange of hydroxide, oxide or water for H₂O₂, to give Sb(V) with 2 × peroxide, at a net charge of q"], "method": {"solvent": "There are two models of the water, both inside a continuum. The fuller one gives each solute 12 explicit outer waters, beyond any that are bound to its centre. The other has no outer waters. The continuum has no hydrogen bonds, and hydrates small or highly charged ions too weakly, so without outer waters a reaction that neutralises charge is often too favourable by many powers of ten.", "structures": "The learned potential OrbMol-v2, with a cheap continuum and corrections from DFT, searched the number of bound waters, the donors, the protons' places, the shape and the conformation. The lowest forms were then relaxed in B3LYP-D4 by PySCF, in C-PCM water with SMD's radii, with def2-SVP on H to F, def2-TZVP on heavier atoms (less the main groups' f functions), and diffuse functions on N, chalcogens and halogens. They were ranked by their free energy in ωB97M-V, the main method, less 8 kJ/mol for each bound water, which is our estimate of its gain from outer waters. The lowest was given outer waters, as were any close second and any likely form with one or two more bound waters, which may last only among outer ones. The lowest of those was then taken, by that method and the potential's vibrations, or by DFT's own where those were in doubt. It's used in every method. The model with no outer waters uses the form from which that cluster was begun, which needn't be its own lowest. Except under its clusters, a species is described below as it is with no outer waters.", "outer_waters": "The learned potential searched about 250 arrangements of the outer waters on that form, and B3LYP-D4 relaxed the whole of the likeliest cluster in which the solute keeps its protons and ligands. Its vibrations are from one-sided differences of DFT's forces, less the potential's estimate of their anharmonic error. A solute X has the chemical potential of X(H₂O)₁₂, less that of (H₂O)₁₂ at a twelfth of the liquid's concentration. One minimum so stands for the liquid's many arrangements. Bound waters may come off as it relaxes, which leaves more than 12 outer ones, and those further ones are subtracted at water's own chemical potential. The solute's conformation isn't searched again among the waters, so it may keep an inner hydrogen bond that they would really open. A free ligand, or an ion with only water's ligands, usually has the mean of two or three independent searches. Any CCSD(T) value with outer waters is ωB97M-V's, plus what CCSD(T) changes in the reaction without them, in which each proton is for this counted as H₃O⁺ less H₂O. There is none if a species has another form among the waters.", "free_energies": "All methods share the terms for nuclear motion: a rigid rotor with B3LYP-D4's unscaled harmonic vibrations, from differences of its forces, with Grimme's free-rotor entropy for modes under about 100 cm⁻¹. Small imaginary wavenumbers, which waters' nearly free turns often give, count as real. The terms include the spin's multiplicity and the symmetry number, which for a complex and its clusters is that of its donors on the nearest ideal polyhedron, halved if it's chiral and its ligand isn't. A linear complex has the whole molecule's, if that is larger. Other forms, conformers and orbital degeneracy aren't counted. Solutes are at 1 mol/L, and water is the pure liquid.", "energies": "Final energies are single points by PySCF, in the def2-TZVPD basis with density fitting, in SMD's continuum of water at 25 °C, with SMD18's radii for Br and I and at least 2 Å for each metal. Elements past Kr have def2's scalar-relativistic core potentials, and there is no other relativity, no spin–orbit coupling and no counterpoise correction. The second continuum is C-PCM, with 1.2 times the van der Waals radii (1.32 Å for H, and at least 2.4 Å for metals) and no surface tensions. The values in a vacuum are on the same structures. There most ions with two or more negative charges don't bind their last electrons, which only the basis holds in. CCSD(T) is a composite estimate of its basis limit in a vacuum, with ωB97M-V's solvation energy added: Hartree–Fock in quadruple zeta, MP2's correlation extrapolated from triple and quadruple zeta (both by PySCF), and Psi4's DLPNO-CCSD(T) less its local MP2 in triple zeta, with its normal cut-offs, but for a tight one on pairs and looser ones on triples. The bases are jun-cc-pV(n+d)Z for H, B to F and Al to Cl, cc-pwCVnZ for the d block, and aug-cc-pwCVnZ less its highest diffuse shell for the heavier p block, with core potentials from Cu on. The d block's outer cores and the heavier p block's d shells are correlated, and other cores are frozen. On 14 small reactions of ours, the local approximation was 0.014 eV (0.6% of their mean size) from canonical CCSD(T) on average, and at most 0.04 eV (3%), and bound every complex a little too weakly.", "water": "With outer waters, a water molecule's chemical potential is the step from (H₂O)₁₂ to (H₂O)₁₃, by the means of about 16 searches of each. Without them, it's that of one molecule in the continuum, at 55.34 mol/L.", "properties": "Charges, spins and Wiberg's bond orders are of ωB97M-V's orbitals in SMD, in intrinsic atomic orbitals that are built on the free atoms' Hartree–Fock orbitals. The frontier levels are that calculation's too, where the lowest empty one is often a diffuse state, and the dipole is about the centre of mass.", "tests": "Of 464 species that were searched again with twice the starts, 13 came out over 14 kJ/mol lower with outer waters, which is 2.5 powers of ten in a constant, and 13 as much higher. The largest fall was 25 kJ/mol. Of 925 searches of outer waters on ions that had several, 1 ended over 25 kJ/mol above their middle one, or the lower of two. Such a stray is left out, but wouldn't be noticed in a complex with a ligand, which nearly always has only one. In 189 reactions with no outer waters, ωB97M-V/def2-QZVPPD was 2.9 kJ/mol from the main method on average (4.2% of their free energies' mean size). In 189 reactions with no outer waters, ωB97M-V by Psi4 was 0.9 kJ/mol from the main method on average (1.3% of their free energies' mean size).", "runs": "The runs below include those on rival forms, whose warnings needn't apply to the forms that are used."}, "results": [{"model": "with 12 outer waters", "equation": "[Sb(HO₂)(OH)₅]⁻ + H₂O₂ ⇌ [Sb(HO₂)₂(OH)₄]⁻ + H₂O", "known_error": "We found too few measured constants of this sort to check it. As a rough guide, this is the check of our binding constants. Against 553 binding constants that were measured, or follow from measured constants, ωB97M-V's values with 12 outer waters were 2.5 powers of ten off on average (50% of their mean size), with a mean error of +1.8.", "scatter": "Independent searches of one solute's outer waters scatter by about 6 kJ/mol, which here is a standard deviation of about 1.5 in the value.", "log₁₀ K of exchange": {"ωB97M-V": 0.0, "PBE0-D3(BJ)": 1.1, "r²SCAN-D4": 1.0, "CCSD(T)": 0.2}, "agreement": "The 4 methods agree in sign, and span 1.1. They share the structures and the model of the water, whose errors aren't in that spread."}, {"model": "with no outer waters", "equation": "[Sb(HO₂)(OH)₅]⁻ + H₂O₂ ⇌ [Sb(HO₂)₂(OH)₄]⁻ + H₂O", "known_error": "We found too few measured constants of this sort to check it. As a rough guide, this is the check of our binding constants. Against 553 binding constants that were measured, or follow from measured constants, ωB97M-V's values with no outer waters were 9.3 powers of ten off on average (185% of their mean size), with a mean error of +9.3.", "log₁₀ K of exchange": {"ωB97M-V": -1.0, "PBE0-D3(BJ)": -0.6, "r²SCAN-D4": 0.3, "LC-ωPBE-D3(BJ)": -1.3, "CCSD(T)": -0.9}, "agreement": "The 5 methods differ in sign, and span 1.6, or 160% of ωB97M-V's value. They share the structures and the model of the water, whose errors aren't in that spread.", "in_another_continuum": {"ωB97M-V in C-PCM": -0.8}}], "free_energy's_parts_kJ_per_mol": {"ωB97M-V energy in a vacuum": -11.5, "ωB97M-V SMD solvation": 4.4, "B3LYP-D4 nuclear motion, with spin and symmetry": 13.0, "total with no outer waters": 5.8, "ωB97M-V change to the model with outer waters": -6.0, "total with 12 outer waters": -0.2}, "species": [{"species": "[Sb(HO₂)(OH)₅]⁻", "spin": "singlet", "coordination_number": 6, "shape": "octahedral", "opposite_each_other": ["O of HO₂ and OH", "OH and OH", "OH and OH"], "bonds_to_the_centre": [{"donor": "O of HO₂", "B3LYP-D4_lengths_Å": [2.082], "ωB97M-V_bond_orders": [0.48]}, {"donor": "OH", "B3LYP-D4_lengths_Å": [2.005, 2.006, 2.01, 2.02, 2.03], "ωB97M-V_bond_orders": [0.58, 0.59, 0.58, 0.57, 0.55]}], "ωB97M-V_charges_e": {"Sb": 2.38, "HO₂": -0.62, "OH, on average": -0.55}, "the_ligands'_movable_protons_are_on": {"O": 1}, "most_positive_proton": {"on": "O", "ωB97M-V_charge_e": 0.401, "B3LYP-D4_bond_length_Å": 0.979}, "ωB97M-V_levels_eV": {"highest filled": -9.78, "lowest empty": 0.396}, "ωB97M-V_dipole_D": 6.23, "ωB97M-V_SMD_solvation_energy_kJ_per_mol": -303.8, "CCSD_T1_diagnostic": 0.0151, "B3LYP-D4_zero_point_energy_kJ_per_mol": 216.9, "symmetry_number": 4, "searched": {"relaxations by the learned potential": 132, "constitutions ranked by DFT": 13, "forms that DFT began to relax": 7}, "its_clusters_with_outer_waters": [{"hydrogen_bonds_given_to_the_outer_waters": 5, "hydrogen_bonds_taken_from_them": 7, "ωB97M-V_charge_on_them_e": -0.2, "B3LYP-D4_bonds_to_the_centre_Å": {"O of HO₂": [2.072], "OH": [1.997, 2.005, 2.005, 2.027, 2.039]}, "ωB97M-V_chemical_potential_less_that_with_no_outer_waters_kJ_per_mol": -2.2}]}, {"species": "H₂O₂", "spin": "singlet", "the_ligands'_movable_protons_are_on": {"O": 2}, "most_positive_proton": {"on": "O", "ωB97M-V_charge_e": 0.427, "B3LYP-D4_bond_length_Å": 0.975}, "ωB97M-V_most_negative_donor's_charge_e": -0.43, "ωB97M-V_levels_eV": {"highest filled": -11.226, "lowest empty": 1.436}, "ωB97M-V_dipole_D": 2.77, "ωB97M-V_SMD_solvation_energy_kJ_per_mol": -37.8, "CCSD_T1_diagnostic": 0.012, "B3LYP-D4_zero_point_energy_kJ_per_mol": 68.7, "symmetry_number": 2, "searched": {"relaxations by the learned potential": 88, "constitutions ranked by DFT": 1, "forms that DFT began to relax": 1}, "its_clusters_with_outer_waters": [{"hydrogen_bonds_given_to_the_outer_waters": 2, "hydrogen_bonds_taken_from_them": 3, "ωB97M-V_charge_on_them_e": 0.06, "ωB97M-V_chemical_potential_less_that_with_no_outer_waters_kJ_per_mol": 17.4}, {"hydrogen_bonds_given_to_the_outer_waters": 2, "hydrogen_bonds_taken_from_them": 3, "ωB97M-V_charge_on_them_e": 0.05, "ωB97M-V_chemical_potential_less_that_with_no_outer_waters_kJ_per_mol": 14.0}, {"hydrogen_bonds_given_to_the_outer_waters": 2, "hydrogen_bonds_taken_from_them": 3, "ωB97M-V_charge_on_them_e": 0.04, "ωB97M-V_chemical_potential_less_that_with_no_outer_waters_kJ_per_mol": 11.1}]}, {"species": "[Sb(HO₂)₂(OH)₄]⁻", "spin": "singlet", "coordination_number": 6, "shape": "octahedral", "opposite_each_other": ["O of HO₂ and OH", "O of HO₂ and OH", "OH and OH"], "bonds_to_the_centre": [{"donor": "O of HO₂", "B3LYP-D4_lengths_Å": [2.086, 2.093], "ωB97M-V_bond_orders": [0.49, 0.48]}, {"donor": "OH", "B3LYP-D4_lengths_Å": [1.998, 1.999, 2.01, 2.013], "ωB97M-V_bond_orders": [0.6, 0.59, 0.58, 0.59]}], "ωB97M-V_charges_e": {"Sb": 2.36, "HO₂, on average": -0.58, "OH, on average": -0.55}, "the_ligands'_movable_protons_are_on": {"O": 2}, "most_positive_proton": {"on": "O", "ωB97M-V_charge_e": 0.42, "B3LYP-D4_bond_length_Å": 0.975}, "ωB97M-V_levels_eV": {"highest filled": -9.821, "lowest empty": 0.407}, "ωB97M-V_dipole_D": 7.15, "ωB97M-V_SMD_solvation_energy_kJ_per_mol": -306.4, "CCSD_T1_diagnostic": 0.0155, "B3LYP-D4_zero_point_energy_kJ_per_mol": 228.0, "symmetry_number": 2, "searched": {"relaxations by the learned potential": 176, "constitutions ranked by DFT": 17, "forms that DFT began to relax": 10}, "B3LYP-D4_harmonic_wavenumbers_cm⁻¹": "47 64 131 140 163 176 194 212 221 230 239 248 248 273 284 299 308 409 435 473 481 517 553 554 565 888 927 932 934 967 970 1341 1342 3680 3694 3711 3713 3779 3780", "B3LYP-D4_atoms_Å": "Sb 0.000 0.000 0.000; O -0.649 -0.765 -1.837; O -2.037 -0.465 -2.090; O 1.893 -0.267 -0.836; O 2.269 0.805 -1.725; O -1.880 0.141 0.662; O -0.083 1.892 -0.682; O 0.717 0.560 1.780; O 0.283 -1.864 0.696; H -1.995 0.387 -2.561; H 2.015 0.458 -2.600; H 0.799 1.527 1.804; H -0.006 -2.507 0.029; H -2.470 -0.017 -0.098; H 0.716 2.030 -1.225", "its_clusters_with_outer_waters": [{"hydrogen_bonds_given_to_the_outer_waters": 3, "hydrogen_bonds_taken_from_them": 8, "ωB97M-V_charge_on_them_e": -0.29, "B3LYP-D4_bonds_to_the_centre_Å": {"O of HO₂": [2.068, 2.097], "OH": [1.988, 1.997, 2.013, 2.031]}, "ωB97M-V_chemical_potential_less_that_with_no_outer_waters_kJ_per_mol": -3.1}], "the_first_cluster's_B3LYP-D4_atoms_Å": "Sb 0.000 0.000 0.000; O -1.208 -0.815 -1.508; O -2.597 -0.919 -1.142; O 1.407 0.151 -1.508; O 1.326 1.384 -2.246; O -1.473 -0.267 1.321; O -0.670 1.872 -0.414; O 1.248 0.635 1.412; O 0.833 -1.808 0.298; H -2.938 0.000 -1.345; H 0.680 1.150 -2.976; H 1.042 1.535 1.774; H 0.523 -2.429 -0.382; H -2.245 -0.604 0.825; H -0.066 2.240 -1.089; O -2.228 1.680 3.089; H -1.990 2.494 2.587; H -1.979 0.955 2.466; O -0.185 1.594 4.856; H -1.005 1.614 4.291; H -0.456 1.876 5.742; O -1.218 3.773 1.503; H -1.082 3.133 0.766; H -0.364 3.715 1.984; O 1.416 -0.503 3.922; H 1.425 -0.152 3.000; H 0.843 0.138 4.394; O 3.821 3.173 2.712; H 4.158 4.001 2.338; H 3.929 2.497 1.992; O -3.161 1.673 -1.488; H -2.252 1.857 -1.139; H -3.142 1.965 -2.412; O -0.613 0.484 -3.830; H -1.271 1.170 -4.020; H -0.964 0.003 -3.039; O 0.457 -2.861 2.831; H 0.728 -2.077 3.364; H 0.540 -2.534 1.905; O 1.085 2.998 2.803; H 2.062 3.139 2.857; H 0.798 2.609 3.657; O 3.890 1.200 0.830; H 3.917 1.579 -0.078; H 2.953 0.920 0.959; O 3.917 2.242 -1.769; H 3.956 3.211 -1.780; H 3.006 2.023 -2.066; O 2.357 -4.810 3.155; H 1.657 -4.116 3.051; H 1.908 -5.548 3.594"}], "run_times": ["a search by a learned potential (OrbMol-v2, with a cheap continuum), with single points and forces by B3LYP-D4 in C-PCM water in PySCF, 2 runs (17 to 18 atoms): 303 to 329 s each on 8 vCPUs (AMD EPYC).", "relaxation of the likeliest forms by B3LYP-D4 in C-PCM water, in PySCF, 2 runs (14 to 18 atoms): 540 to 697 s each on 8 vCPUs (AMD EPYC).", "a search by a learned potential (OrbMol-v2, with a cheap continuum), with single points by B3LYP-D4 in C-PCM water in PySCF, 2 runs (3 to 4 atoms): 18 to 24 s each on 8 vCPUs (AMD EPYC, Intel Xeon).", "relaxation of the likeliest forms by B3LYP-D4 in C-PCM water, in PySCF, 2 runs (3 to 4 atoms): 17 to 22 s each on 4 vCPUs (AMD EPYC).", "vibrations by B3LYP-D4 in C-PCM water, in PySCF, 2 runs (3 to 4 atoms): 5 to 9 s each on 4 vCPUs (AMD EPYC).", "def2-TZVPD single points in PySCF, in four functionals in SMD water, and in ωB97M-V also in C-PCM and a vacuum, 10 runs (3 to 15 atoms): 11 to 386 s each on 4 vCPUs (AMD EPYC, Intel Xeon).", "vibrations by B3LYP-D4 in C-PCM water, in PySCF, 2 runs (14 to 15 atoms): 201 to 225 s each on 16 vCPUs (AMD EPYC).", "a search of outer waters by a learned potential (OrbMol-v2, with a cheap continuum), 5 runs (40 to 51 atoms): 629 to 889 s each on 32 vCPUs (AMD EPYC).", "relaxation with outer waters by B3LYP-D4 in C-PCM water, in PySCF, 5 runs (40 to 51 atoms): 251 to 752 s each on 16 vCPUs (AMD EPYC).", "vibrations with outer waters by B3LYP-D4 in C-PCM water, in PySCF, 7 runs (40 to 51 atoms): 796 to 2,996 s each on 32 vCPUs (AMD EPYC, Intel Xeon).", "def2-TZVPD single points in PySCF, in three functionals in SMD water, 2 runs (50 to 51 atoms): 843 to 1,244 s each on 16 vCPUs (AMD EPYC).", "def2-TZVPD single points in PySCF, in three functionals in SMD water, 3 runs (40 atoms): 822 to 1,223 s each on 8 vCPUs (AMD EPYC)."]}